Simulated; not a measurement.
{"formula": "NdNiAl4", "space_group": "Cmcm", "property": "electric field gradients and quadrupole couplings", "method": {"name": "r²SCAN", "program": "our DFT code", "known_error": "In our tests on 74 crystals, 83 quadrupole couplings of various elements lay typically 10% from the measured ones, and within 25% four times in five, though small ones can be far off."}, "notes": ["The gradients are for atoms at rest. Vzz is the tensor's principal value of largest size. A coupling is the size of eQVzz/h, for the isotope's tabulated quadrupole moment Q (Stone, IAEA, INDC(NDS)-0833, 2021). A site's number counts its element's sites in the structure's order.", "The gradient at Ni is less sure than the known error says. In our repeats of gradients over 0.3 × 10²¹ V/m² that passed our other checks, our DFT code's and VASP's sizes differed by over a quarter at 17 of 48 sites of Ni and 12 of 44 of Ir, against 4% of all others.", "In our tests on five metals of lanthanides with 4f in the core, each relaxed in both codes, our DFT code's and VASP's gradients at atoms other than the lanthanide and Pt differed by up to a quarter, and small ones and their asymmetries by more.", "Any hyperfine field from the 4f moments of Nd is left out.", "The remaining notes are on the crystal's structure and ground state.", "Nd is calculated as trivalent, with its 4f electrons held in the core, so their moment and levels are left out. Its PAW file is pslibrary's, regenerated with an added f projector that was set by agreement with VASP."], "caution": "Some of these results are doubtful; see the notes after them.", "structure": {"cell": {"a": 4.101, "b": 15.723, "c": 6.607}, "sites": [["Nd", "4c", 0, 0.3859, 0.25], ["Ni", "4c", 0, 0.7255, 0.25], ["Al", "4a", 0, 0, 0], ["Al", "4c", 0, 0.5799, 0.25], ["Al", "8f", 0, 0.192, 0.0539]], "relaxed_in": "r²SCAN", "starting_structure": "a calculated one from the Materials Project"}, "values": {"sites": {"Nd": {"Vzz_1e21_V_per_m2": null}, "Ni": {"Vzz_1e21_V_per_m2": 1.55, "asymmetry": 0.94, "isotope": "61Ni", "quadrupole_coupling_size_MHz": 6.06, "highest_NQR_line_MHz": 3.44}, "Al1": {"Vzz_1e21_V_per_m2": 1.5, "asymmetry": 0.72, "Vzz_axis": "at 46° to its shortest bond (to Al)", "isotope": "27Al", "quadrupole_coupling_size_MHz": 5.31, "highest_NQR_line_MHz": 1.47}, "Al2": {"Vzz_1e21_V_per_m2": -3.47, "asymmetry": 0.24, "Vzz_axis": "along b (towards a neighbouring Ni)", "isotope": "27Al", "quadrupole_coupling_size_MHz": 12.3, "highest_NQR_line_MHz": 3.64}, "Al3": {"Vzz_1e21_V_per_m2": 2.25, "asymmetry": 0.68, "Vzz_axis": "along b", "isotope": "27Al", "quadrupole_coupling_size_MHz": 7.99, "highest_NQR_line_MHz": 2.23}}}, "ground_state": {"method": "r²SCAN", "program": "our DFT code", "energy_above_hull_meV_per_atom": 5, "magnetic_order_without_4f_moments": "none"}, "notes_on_the_results": {"notes": ["In 10²¹ V/m², Vzz comes out as +8.99 (asymmetry 0.46) at Nd. That isn't given as a value, since the 4f electrons are frozen as a round shell, which leaves out their own gradient.", "By Löwdin's projections, Al1's p orbital along the axis of Vzz holds 0.64 electrons, and the two across it 0.74 each on average; Al2's p orbital along the axis of Vzz holds 0.82 electrons, and the two across it 0.65 each on average; Al3's p orbital along the axis of Vzz holds 0.69 electrons, and the two across it 0.80 each on average. These counts move charge from anions to cations, so they compare only between sites with like neighbours, and to about 0.03 electron. In our tests an imbalance of under 0.2 electron followed the gradient poorly.", "At Ni, a coarser mesh of k-points may change the gradient by up to a quarter, or by 0.04 × 10²¹ V/m² where it is small.", "Where the asymmetry is near 1, Vzz's sign and axis say little.", "The remaining notes are on the crystal's structure and ground state.", "Learned potentials relaxed some other structures of this formula and put them higher, and DFT didn't calculate them, so one may still be lower."]}, "run_times": {"this_property": ["Our DFT code, r²SCAN single point with electric field gradients, 2 runs (12 atoms): 10 s (480 k-points) and 12 s (960 k-points) on 16 vCPUs (AMD EPYC).", "Our DFT code, r²SCAN single point (12 atoms, 480 k-points): 11 s on 16 vCPUs (AMD EPYC).", "Together these used 8.8 vCPU-minutes."]}}